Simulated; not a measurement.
{"formula": "TaPt3", "space_group": "P2_1/m", "property": "relaxed structure and ground state", "method": {"name": "rVV10", "program": "VASP 6.6.1", "in_general": "The crystal is relaxed with density functional theory in VASP, a plane-wave PAW code, using rVV10, a nonlocal van der Waals functional, with spin. DFT starts from a learned potential's guess (PET-MAD or PET-OMat) where that lies near the starting structure, and from the starting structure too where the guess goes far. A few collinear magnetic orders are tried wherever a moment survives, and the relaxation keeps the starting symmetry unless such an order lowers it. All this is at 0 K, for perfectly ordered crystals, without zero-point energy, spin–orbit coupling or a Hubbard U. VASP gives the energies, forces and stresses, and our own optimiser moves the atoms and the cell, with the stress corrected for the finite cutoff."}, "values": {"volume_Å3_per_atom": 16.41, "density_g_per_cm3": 19.38, "formation_energy_eV_per_atom": -0.684, "band_gap_eV": 0.0, "magnetic_order": "none"}, "structure": {"cell": {"a": 4.979, "b": 5.657, "c": 9.484, "beta": 100.61}, "sites": [["Ta", "2e", 0.1214, 0.25, 0.3775], ["Ta", "2e", 0.288, 0.25, 0.8728], ["Pt", "2e", 0.7077, 0.25, 0.1282], ["Pt", "2e", 0.8932, 0.25, 0.6244], ["Pt", "4f", 0.2085, 0.0012, 0.1228], ["Pt", "4f", 0.38, -0.0012, 0.6256]], "relaxed_in": "rVV10", "starting_structure": "a measured one from the Crystallography Open Database", "before_relaxation": {"space_group": "P2_1/m", "cell": {"a": 4.869, "b": 5.537, "c": 9.267, "beta": 100.59}, "sites": [["Ta", "2e", 0.125, 0.25, 0.375], ["Ta", "2e", 0.2917, 0.25, 0.875], ["Pt", "2e", 0.7083, 0.25, 0.125], ["Pt", "2e", 0.875, 0.25, 0.625], ["Pt", "4f", 0.2083, 0, 0.125], ["Pt", "4f", 0.375, 0, 0.625]]}}, "measured": ["Measured at an unlisted temperature: a = 4.869 Å, b = 5.537 Å, c = 9.267 Å and β = 100.59° (Transactions of the Metallurgical Society of AIME 233, 855, 1965; COD 1523695). The relaxed volume is 6.9% larger. In the measured cell, the relaxed fractional coordinates put every atom within 0.09 Å of its measured place."], "notes_on_the_results": {"notes": ["Relaxed TaPt₃: space group P2_1/m, 16 atoms in the primitive cell, 16.41 Å³ per atom, 19.38 g/cm³", "Neighbours: Ta1 has 12 Pt at 2.78 to 2.90 Å [anticuboctahedron]. Ta2 has 12 Pt at 2.78 to 2.89 Å [cuboctahedron]. Pt1 has 8 Pt (2 at 2.83, 2 at 2.85 and 4 at 2.87 Å) and 4 Ta (2 at 2.83, 1 at 2.84 and 1 at 2.89 Å) [cuboctahedron]. Pt2 has 4 Ta (2 at 2.78 and 2 at 2.83 Å) and 8 Pt at 2.81 to 2.93 Å [anticuboctahedron]. Pt3 has 8 Pt at 2.82 to 2.91 Å and 4 Ta at 2.85 to 2.90 Å [cuboctahedron]. Pt4 has 8 Pt at 2.81 to 2.93 Å and 4 Ta (2 at 2.85 and 2 at 2.86 Å) [anticuboctahedron]. The shortest Ta–Ta distance is 3.99 Å.", "Formation energy: −0.684 eV per atom, from bcc Ta (space group Im-3m) and fcc Pt (space group Fm-3m).", "Magnetism: no moments. No lower state came from starting with parallel spins.", "Band gap (rVV10): none, so it is a metal. The density of states at the Fermi level, averaged over about 0.1 eV, is 0.38 per eV per atom."]}, "run_times": {"this_calculation": ["The learned potential PET-MAD, first guess at the structure, which DFT may not use (16 atoms): 11 s on 4 vCPUs (AMD EPYC).", "VASP, rVV10 single point, 4 runs (16 atoms): from 91 s (24 k-points, spin-polarised, light settings) to 13 min (108 k-points, spin-polarised, light settings) on 32 vCPUs, summing to 22 min.", "The learned potential PET-OMat, finite-difference Hessian to precondition DFT's relaxation (16 atoms): 8 s on 4 vCPUs (Intel Xeon).", "VASP, rVV10 relaxation (16 atoms, 90 k-points, 4 steps): 11 min on 32 vCPUs (AMD EPYC).", "VASP, rVV10 single point with band energies (16 atoms, 192 k-points, bands at 168 k-points): 13 min on 32 vCPUs (AMD EPYC).", "Together these used 25 vCPU-hours."]}}